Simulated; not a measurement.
{"formula": "Rb2La2USe6", "space_group": "C2/m", "property": "altermagnetism and spin splitting", "method": {"name": "r²SCAN+rVV10", "program": "dft", "known_error": "Its classing of a given order agreed with a second analysis for all 137 antiferromagnets in our tests, so it is as sure as the calculated order and structure."}, "notes": ["These values belong to the calculated collinear order, which may well not be the real one, and another order would have others.", "In the calculated order, spins are opposed in half of the U–U pairs at 7.52 Å and in all at 7.55 Å. The real crystal's pattern can be another.", "The values leave out spin–orbit coupling.", "The remaining notes are on the crystal's structure and ground state.", "A partly filled 5f shell has several states in r²SCAN, and a calculation can end in one that is up to 0.1 eV per atom above the lowest, with another gap and another ranking of the magnetic orders.", "The moments on uranium are the spins alone, without the orbital moment, which opposes the spin and is usually as large or larger. The real moments on uranium, and their order, may be quite different, or they may vanish.", "r²SCAN puts the filled 5f levels of uranium too high and the empty ones too low, so the real gap may be much wider than r²SCAN's.", "With spin–orbit coupling a gap in r²SCAN+rVV10 is usually too narrow, so it needn't be nearer the real one than the gap without.", "r²SCAN+rVV10 can choose the wrong magnetic order, or give one to a crystal that really has none."], "caution": "The crystal's structure or ground state is in some doubt; see the notes after the results.", "values": {"is_altermagnet": false, "largest_spin_moment_within_a_sphere_μB": 2.0}, "structure": {"cell": {"a": 7.553, "b": 13, "c": 8.362, "beta": 107.84}, "sites": [["Rb", "4g", 0, 0.1706, 0], ["La", "4h", 0, 0.3338, 0.5], ["U", "2c", 0, 0, 0.5], ["Se", "4i", 0.2477, 0, 0.3031], ["Se", "8j", 0.2256, 0.1599, 0.6974]], "relaxed_in": "r²SCAN+rVV10", "starting_structure": "a calculated one from the Alexandria database"}, "ground_state": {"method": "r²SCAN+rVV10", "program": "dft", "energy_above_hull_meV_per_atom": 35, "magnetic_order": "antiferromagnetic"}, "notes_on_the_results": {"notes": ["It isn't an altermagnet, since a translation takes one spin's atoms to the other's, which makes the two spins' bands the same at every k-point. None of the orders that were searched is one.", "The remaining notes are on the crystal's structure and ground state.", "In its magnetic order, a distortion strains the crystal by up to 0.2%, which is averaged out in the structure that is given.", "The ground state's band edges weren't searched for again with spin–orbit coupling, so its gap with that may be too wide."]}}